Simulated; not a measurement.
{"formula": "SrFeCoSi2", "space_group": "I-4m2", "property": "electric field gradients and quadrupole couplings", "method": {"name": "r²SCAN", "program": "dft", "known_error": "In our tests on 74 crystals, none a known magnet or with a U, 83 quadrupole couplings lay typically 10% from the measured ones, but small ones can be far off, and in four salts with nearly degenerate d orbitals Fe's Mössbauer splittings were mostly 1.6 to 3 times too large."}, "notes": ["The gradients are for atoms at rest. Vzz is the tensor's principal value of largest size. A coupling is the size of eQVzz/h, for the isotope's tabulated quadrupole moment Q (Stone, IAEA, INDC(NDS)-0833, 2021).", "The gradients are those of the magnetic state, whose order, uneven filling of the orbitals or slight distortion can give a site a gradient or an asymmetry that the structure's symmetry forbids. Where it makes a site's atoms differ, the largest is given. An NQR line leaves out the hyperfine field of that order, which would split it.", "The remaining notes are on the crystal's structure and ground state.", "r²SCAN puts the magnetic metals Cr, Fe and Co too low in energy beside many of their compounds, so one that has been made can seem unstable, most of all where that element is among its competing phases.", "r²SCAN can give a metal moments that are too large, or that the real one lacks, and can choose the wrong order."], "caution": "Some of these results are doubtful; see the notes after them.", "structure": {"cell": {"a": 4.01, "c": 10.572}, "sites": [["Sr", "2a", 0, 0, 0], ["Fe", "2c", 0, 0.5, 0.25], ["Co", "2d", 0, 0.5, 0.75], ["Si", "4e", 0, 0, 0.3491]], "relaxed_in": "r²SCAN", "starting_structure": "a calculated one from the Alexandria database"}, "values": {"sites": {"Sr": {"Vzz_1e21_V_per_m2": -5.05, "asymmetry": 0.0, "isotope": "87Sr", "quadrupole_coupling_size_MHz": 37.2, "highest_NQR_line_MHz": 6.21}, "Fe": {"Vzz_1e21_V_per_m2": 1.92, "asymmetry": 0.0}, "Co": {"Vzz_1e21_V_per_m2": -1.94, "asymmetry": 0.0, "Vzz_axis": "along c", "isotope": "59Co", "quadrupole_coupling_size_MHz": 19.7, "highest_NQR_line_MHz": 4.21}, "Si": {"Vzz_1e21_V_per_m2": 4.29, "asymmetry": 0.3}}}, "ground_state": {"method": "r²SCAN", "program": "dft", "energy_above_hull_meV_per_atom": 108, "magnetic_order": "ferrimagnetic", "kind_of_order_is_decided_in_this_method": false}, "notes_on_the_results": {"notes": ["By Löwdin's projections, Co's d orbitals hold 7.98 electrons, and dxy + dx²−y² − (dxz + dyz)/2 − dz² is −0.23, with z along the axis of Vzz. These counts move charge from anions to cations, so they compare only between sites with like neighbours, and to about 0.03 electron. A positive imbalance makes Vzz more positive, but uneven p orbitals, which aren't counted, often outweigh it.", "At Sr, Fe and Si, a coarser mesh of k-points may change the gradient by up to a quarter, or by 0.04 × 10²¹ V/m² where it is small.", "The remaining notes are on the crystal's structure and ground state.", "The magnetic order is undecided, since the lowest states are too close to rank with confidence."]}, "run_times": {"this_property": ["r²SCAN single point with electric field gradients (5 atoms, 4,608 k-points, spin-polarised): 56 s on 16 vCPUs (AMD EPYC).", "r²SCAN single point with electric field gradients (5 atoms, 2,048 k-points, spin-polarised): 91 s on 4 vCPUs (AMD EPYC).", "r²SCAN single point (5 atoms, 1,152 k-points, spin-polarised): 67 s on 4 vCPUs (AMD EPYC).", "Together these used 25 vCPU-minutes."]}}